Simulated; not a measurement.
{"formula": "Ni3IrSb8", "space_group": "P2/m", "property": "electric field gradients and quadrupole couplings", "method": {"name": "r²SCAN", "program": "our DFT code", "known_error": "These runs use's own PAW data, which differ from the ground state's."}, "notes": ["The gradients are for atoms at rest. Vzz is the tensor's principal value of largest size. A coupling is the size of eQVzz/h, for the isotope's tabulated quadrupole moment Q (Stone, IAEA, INDC(NDS)-0833, 2021). A site's number counts its element's sites in the structure's order.", "Spin–orbit coupling is left out, which can move the gradients at and beside Ir and Sb. In our tests it moved some heavy elements' by next to nothing, and Bi's in Bi₂Se₃ by over half."], "caution": "Some of these results are doubtful; see the notes after them.", "values": {"sites": {"Ni1": {"Vzz_1e21_V_per_m2": -0.58, "asymmetry": 0.9, "isotope": "61Ni", "quadrupole_coupling_size_MHz": 2.28, "highest_NQR_line_MHz": 1.29}, "Ni2": {"Vzz_1e21_V_per_m2": -0.71, "asymmetry": 0.2, "isotope": "61Ni", "quadrupole_coupling_size_MHz": 2.79, "highest_NQR_line_MHz": 1.41}, "Ir": {"Vzz_1e21_V_per_m2": 9.4, "asymmetry": 0.15, "Vzz_axis": "along b", "isotope": "191Ir", "quadrupole_coupling_size_MHz": 185, "highest_NQR_line_MHz": 93.0}, "Sb1": {"Vzz_1e21_V_per_m2": 9.92, "asymmetry": 0.2, "isotope": "121Sb", "quadrupole_coupling_size_MHz": 130, "highest_NQR_line_MHz": 38.8}, "Sb2": {"Vzz_1e21_V_per_m2": -14.5, "asymmetry": 0.93, "isotope": "121Sb", "quadrupole_coupling_size_MHz": 190, "highest_NQR_line_MHz": 50.8}, "Sb3": {"Vzz_1e21_V_per_m2": 10.9, "asymmetry": 0.49, "isotope": "121Sb", "quadrupole_coupling_size_MHz": 143, "highest_NQR_line_MHz": 41.2}, "Sb4": {"Vzz_1e21_V_per_m2": 10.9, "asymmetry": 0.49, "isotope": "121Sb", "quadrupole_coupling_size_MHz": 143, "highest_NQR_line_MHz": 41.0}}}, "structure": {"cell": {"a": 5.267, "b": 3.866, "c": 12.719, "beta": 90.06}, "sites": [["Ni", "1a", 0, 0, 0], ["Ni", "2n", 0.4993, 0.5, 0.2465], ["Ir", "1c", 0, 0, 0.5], ["Sb", "2m", 0.2177, 0, 0.8211], ["Sb", "2m", 0.22, 0, 0.3148], ["Sb", "2n", 0.2821, 0.5, 0.0682], ["Sb", "2n", 0.2931, 0.5, 0.5724]], "relaxed_in": "r²SCAN", "starting_structure": "a calculated one, made by putting other elements into a structure from the Materials Project or the Crystallography Open Database and relaxing it with the learned potential PET-OMat"}, "ground_state": {"method": "r²SCAN", "program": "our DFT code", "energy_above_hull_meV_per_atom": 29, "magnetic_order": "none"}, "notes_on_the_results": {"notes": ["By Löwdin's projections in our DFT code, Ir's d orbitals hold 8.20 electrons, and dxy + dx²−y² − (dxz + dyz)/2 − dz² is −0.04, with z along the axis of Vzz. These counts move charge from anions to cations, so they compare only between sites with like neighbours, and to about 0.03 electron. A positive imbalance makes Vzz more positive, but uneven p orbitals, which aren't counted, often outweigh it.", "The gradient at Ir is less sure than the known error says.", "The gradient at Ni1 and Ni2 is less sure than the known error says. In our repeats of gradients over 0.3 × 10²¹ V/m² that passed our other checks, our DFT code's and VASP's sizes differed by over a quarter at 17 of 48 sites of Ni, against 4% of the sites of most other elements.", "At Ni1, Ni2, Sb1, Sb2, Sb3 and Sb4, a coarser mesh of k-points may change the gradient by up to a quarter, or by 0.04 × 10²¹ V/m² where it is small.", "Where the asymmetry is near 1, Vzz's sign and axis say little."]}, "run_times": {"this_property": ["Our DFT code, r²SCAN single point with electric field gradients (12 atoms, 728 k-points): 24 s on 16 vCPUs (Intel Xeon).", "Our DFT code, r²SCAN single point with electric field gradients on a coarser k-mesh as a check (12 atoms, 336 k-points): 2.9 min on 4 vCPUs (Intel Xeon).", "Our DFT code, r²SCAN single point (12 atoms, 336 k-points): 25 s on 16 vCPUs (AMD EPYC).", "Together these used 25 vCPU-minutes."]}}